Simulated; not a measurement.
{"material": "amorphous Si₀.₅Zr₀.₅O₁.₄₅N₀.₃₆ on InAs", "family": "amorphous insulators on silicon, germanium and other cubic channels", "design": {"channel": "InAs", "host": "Zr", "guest": "Si", "share": 0.5, "nitrogen": 0.2}, "what": "one periodic stack of amorphous Si₀.₅Zr₀.₅O₁.₄₅N₀.₃₆ and InAs(001), with two interfaces", "formula": "In48Zr30As40N24O96Si30", "method": "A stack is periodic, with two abrupt interfaces on InAs(001), and has no native oxide, interlayer, hydrogen or fixed charge. Both of the channel's faces end in In. The insulator has just enough extra anions to take the electrons of the faces' cut bonds. The insulator was melted and quenched between the faces by the learned potential PET-MAD, with every mass set to 25 u, under restraints that keep the channel whole, its back bonds free of anions, the anions apart and the film unpolarised. Then r²SCAN relaxed it for up to about eight steps at one k-point, with the channel's inner planes held, and lined up the two sides by the potentials at their atoms. The insulator's edges are medians over 6 cells of the glass alone, which PET-MAD quenched and r²SCAN relaxed. They are from PBE0 with 1/ε∞ of exact exchange, in one snapshot of PET-MAD's zero-point and 300 K vibrations. The channel's edges are HSE06's at r²SCAN's lattice, with the valence edge raised as spin–orbit coupling raises r²SCAN's. The code is our DFT code, but for the channel's lattice and spin–orbit shift and the glass's ε∞, which are VASP's.", "check_against_measurements": {"summary": "This method failed its check, against internal photoemission from one group on 12 channels and photoemission from seven groups on silicon. Between channels, a change in the insulator's conduction edge over the channel's valence edge was 0.68 eV off (root mean square), where 0.5 was allowed and predicting no change gives 0.70. A change of insulator was 0.69 eV off for electrons, against 0.64, and 0.87 for holes, against 0.92. Without silica, both were about twice as far off as predicting no change. Against internal photoemission, the conduction edges of insulators other than silica lay 0.5 eV too low on silicon, on average, and 0.5 eV too high on germanium. Barriers for holes were 0.7 eV too high on average, and Al₂O₃'s and HfO₂'s on silicon 0.9 to 2.3 eV too high. Nine of the alloy channels weren't compared, SiGe among them. The channel's gap, which the barrier for electrons subtracts, is unchecked, as are the density, the permittivity and the bonds.", "properties": {}}, "caveats": ["The potential feels no long-range field, and it sets where the ions near the interface end up, and so the interface's dipole. Melting eight pairs again in r²SCAN moved their mean barriers by up to 0.7 eV, and the standard errors leave that out.", "A stack has a gap if r²SCAN gives it over 0.3 eV at its one k-point. The others are averaged in, and the mean is unsound if they are the majority.", "By our own rule, a cell is partly crystallised if its cations' strongest Bragg peak is over half a perfect crystal's. Glassy ones have 0.15 to 0.4 of it, and some lie between.", "The hybrid's gaps of these glasses can miss those of real films by about 2 eV either way. Silica's is 9.9 eV against a measured 8.9 (Afanas'ev and Stesmans, 2000)."], "this_stack": {"electron_barrier_ev": 3.691, "hole_barrier_ev": 1.828, "r2scan_gap_at_one_k_point_ev": 1.196}, "mean_of_all_stacks": {"electron_barrier_ev": 3.682, "hole_barrier_ev": 1.838, "percent_with_a_gap": 80.0}, "partly_crystallised": false, "strongest_bragg_peak_of_the_cations": 0.196, "mean_atom_of_the_channel_faces": {"bonds_to_insulator_anions": 2.188, "bonds_to_insulator_cations": 0.25, "bonds_along_the_face": 0.0, "share_with_under_four_bonds": 0.125}, "largest_force_left_ev_angstrom": 0.078, "quench_ps": 13.8, "structure_from_learned_potential": {"lattice_angstrom": [[12.219, 0.0, 0.0], [0.0, 12.219, 0.0], [0.0, 0.0, 33.845]], "sites_fractional": [["In", 0.9391, 0.0057, 0.4625], ["In", 0.2717, 0.275, 0.453], ["In", 0.0023, 0.5313, 0.4352], ["In", 0.2081, 0.7495, 0.4364], ["In", 0.5274, 0.0446, 0.4498], ["In", 0.7603, 0.2885, 0.4389], ["In", 0.4876, 0.498, 0.4547], ["In", 0.7561, 0.7731, 0.4584], ["As", 0.1368, 0.3856, 0.4062], ["As", 0.3796, 0.1402, 0.4057], ["As", 0.1093, 0.9119, 0.4066], ["As", 0.3748, 0.6358, 0.4097], ["As", 0.616, 0.4007, 0.4027], ["As", 0.8787, 0.1356, 0.4043], ["As", 0.6282, 0.8875, 0.4103], ["As", 0.8593, 0.6514, 0.4012], ["In", 0.0107, 0.2561, 0.3609], ["In", 0.2561, 0.007, 0.3611], ["In", 0.0063, 0.7633, 0.3604], ["In", 0.2579, 0.5058, 0.3597], ["In", 0.5037, 0.2557, 0.3594], ["In", 0.7539, 0.0038, 0.3613], ["In", 0.5074, 0.7598, 0.3627], ["In", 0.7567, 0.5103, 0.3582], ["As", 0.125, 0.125, 0.3159], ["As", 0.375, 0.375, 0.3159], ["As", 0.125, 0.625, 0.3159], ["As", 0.375, 0.875, 0.3159], ["As", 0.625, 0.125, 0.3159], ["As", 0.875, 0.375, 0.3159], ["As", 0.625, 0.625, 0.3159], ["As", 0.875, 0.875, 0.3159], ["In", 0.0, 0.0, 0.2708], ["In", 0.25, 0.25, 0.2708], ["In", 0.0, 0.5, 0.2708], ["In", 0.25, 0.75, 0.2708], ["In", 0.5, 0.0, 0.2708], ["In", 0.75, 0.25, 0.2708], ["In", 0.5, 0.5, 0.2708], ["In", 0.75, 0.75, 0.2708], ["As", 0.125, 0.375, 0.2256], ["As", 0.375, 0.125, 0.2256], ["As", 0.125, 0.875, 0.2256], ["As", 0.375, 0.625, 0.2256], ["As", 0.625, 0.375, 0.2256], ["As", 0.875, 0.125, 0.2256], ["As", 0.625, 0.875, 0.2256], ["As", 0.875, 0.625, 0.2256], ["In", 0.0, 0.25, 0.1805], ["In", 0.25, 0.0, 0.1805], ["In", 0.0, 0.75, 0.1805], ["In", 0.25, 0.5, 0.1805], ["In", 0.5, 0.25, 0.1805], ["In", 0.75, 0.0, 0.1805], ["In", 0.5, 0.75, 0.1805], ["In", 0.75, 0.5, 0.1805], ["As", 0.125, 0.125, 0.1354], ["As", 0.375, 0.375, 0.1354], ["As", 0.125, 0.625, 0.1354], ["As", 0.375, 0.875, 0.1354], ["As", 0.625, 0.125, 0.1354], ["As", 0.875, 0.375, 0.1354], ["As", 0.625, 0.625, 0.1354], ["As", 0.875, 0.875, 0.1354], ["In", 0.0011, 0.9973, 0.0893], ["In", 0.2513, 0.2527, 0.0916], ["In", 0.9927, 0.5059, 0.092], ["In", 0.2452, 0.7604, 0.0904], ["In", 0.4938, 0.0071, 0.0909], ["In", 0.741, 0.2558, 0.0908], ["In", 0.4994, 0.499, 0.0873], ["In", 0.7605, 0.7378, 0.0909], ["As", 0.1154, 0.3752, 0.0485], ["As", 0.3698, 0.1315, 0.0439], ["As", 0.1321, 0.8864, 0.0387], ["As", 0.3681, 0.6391, 0.0467], ["As", 0.6063, 0.3522, 0.0434], ["As", 0.8608, 0.1155, 0.0446], ["As", 0.6257, 0.8707, 0.0543], ["As", 0.8931, 0.6281, 0.0406], ["In", 0.0083, 0.2292, 0.0096], ["In", 0.2192, 0.0541, 0.9928], ["In", 0.0389, 0.7447, 0.9895], ["In", 0.2262, 0.5192, 0.0081], ["In", 0.4961, 0.1826, 0.9831], ["In", 0.777, 0.9395, 0.0078], ["In", 0.5116, 0.756, 0.0043], ["In", 0.7319, 0.5015, 0.0147], ["N", 0.6729, 0.4628, 0.9446], ["O", 0.0581, 0.1398, 0.7273], ["Si", 0.9685, 0.2358, 0.7144], ["O", 0.34, 0.4201, 0.982], ["Si", 0.2959, 0.0972, 0.9115], ["Zr", 0.7823, 0.9232, 0.764], ["O", 0.3402, 0.1459, 0.9523], ["N", 0.5744, 0.1578, 0.8503], ["Si", 0.913, 0.3514, 0.5021], ["O", 0.9655, 0.3027, 0.9026], ["Zr", 0.1112, 0.8605, 0.6432], ["N", 0.0467, 0.9413, 0.5893], ["O", 0.5543, 0.0241, 0.9767], ["Zr", 0.8872, 0.9971, 0.561], ["O", 0.2243, 0.9901, 0.9299], ["O", 0.6923, 0.0546, 0.7812], ["O", 0.988, 0.5746, 0.7881], ["Zr", 0.5652, 0.3803, 0.7458], ["Si", 0.583, 0.9351, 0.9438], ["Si", 0.6052, 0.5802, 0.9542], ["Zr", 0.2983, 0.2075, 0.6817], ["Zr", 0.7095, 0.5292, 0.8779], ["N", 0.5081, 0.0703, 0.5888], ["O", 0.4658, 0.5744, 0.9455], ["O", 0.5936, 0.9861, 0.8975], ["Si", 0.3482, 0.7348, 0.6743], ["Si", 0.3351, 0.8249, 0.6003], ["O", 0.4624, 0.9794, 0.7541], ["Si", 0.8002, 0.7802, 0.8369], ["O", 0.9244, 0.6552, 0.5183], ["O", 0.3872, 0.4139, 0.7474], ["O", 0.2342, 0.9779, 0.5429], ["O", 0.2879, 0.4948, 0.9117], ["N", 0.5004, 0.8237, 0.9449], ["O", 0.8135, 0.0545, 0.5074], ["Zr", 0.5868, 0.9254, 0.5855], ["O", 0.3575, 0.732, 0.7815], ["Si", 0.6073, 0.3511, 0.9258], ["Zr", 0.684, 0.6244, 0.7803], ["O", 0.5304, 0.5232, 0.515], ["O", 0.6527, 0.158, 0.5437], ["Si", 0.2523, 0.3996, 0.7508], ["Si", 0.918, 0.6628, 0.7628], ["Si", 0.1027, 0.171, 0.519], ["O", 0.3956, 0.6342, 0.7005], ["N", 0.4346, 0.3494, 0.8387], ["Si", 0.5594, 0.1965, 0.576], ["O", 0.2099, 0.366, 0.7965], ["O", 0.625, 0.2972, 0.7996], ["Zr", 0.2666, 0.0329, 0.7728], ["Zr", 0.4773, 0.8442, 0.7933], ["O", 0.4238, 0.879, 0.5701], ["Zr", 0.7828, 0.2147, 0.6342], ["Si", 0.0359, 0.0025, 0.7268], ["N", 0.8332, 0.0626, 0.9011], ["O", 0.6248, 0.8861, 0.6397], ["Si", 0.1434, 0.8905, 0.557], ["O", 0.7172, 0.9278, 0.7102], ["O", 0.8288, 0.3945, 0.6592], ["O", 0.0337, 0.9611, 0.6815], ["O", 0.6421, 0.7029, 0.496], ["O", 0.1665, 0.1459, 0.7986], ["O", 0.0285, 0.0614, 0.5114], ["Zr", 0.2734, 0.7739, 0.8409], ["O", 0.378, 0.1495, 0.7996], ["Si", 0.9666, 0.4041, 0.6577], ["Zr", 0.0871, 0.3616, 0.5648], ["O", 0.018, 0.109, 0.8514], ["O", 0.7141, 0.9038, 0.9498], ["O", 0.7381, 0.5598, 0.5428], ["Zr", 0.1118, 0.621, 0.7015], ["O", 0.7045, 0.6873, 0.8423], ["O", 0.5664, 0.6724, 0.5713], ["Si", 0.4993, 0.62, 0.6099], ["N", 0.6492, 0.3615, 0.8769], ["O", 0.8063, 0.6292, 0.6589], ["Zr", 0.1722, 0.6112, 0.9059], ["Si", 0.9622, 0.4107, 0.8744], ["O", 0.8142, 0.5975, 0.7405], ["O", 0.2803, 0.9081, 0.6324], ["O", 0.6059, 0.5628, 0.7302], ["N", 0.0367, 0.293, 0.5084], ["O", 0.8676, 0.4971, 0.8872], ["Si", 0.51, 0.0427, 0.8665], ["O", 0.906, 0.8549, 0.975], ["N", 0.7977, 0.278, 0.5001], ["O", 0.6406, 0.655, 0.9153], ["O", 0.2349, 0.4237, 0.5559], ["O", 0.4714, 0.3673, 0.9254], ["N", 0.0101, 0.3278, 0.6184], ["O", 0.4002, 0.8451, 0.6973], ["O", 0.0877, 0.8199, 0.5206], ["Zr", 0.0437, 0.1558, 0.6174], ["Si", 0.3876, 0.4603, 0.9407], ["O", 0.1818, 0.1555, 0.6504], ["Zr", 0.3817, 0.5879, 0.7558], ["Zr", 0.9892, 0.1376, 0.7958], ["O", 0.5281, 0.0235, 0.684], ["O", 0.612, 0.7757, 0.7727], ["Si", 0.4423, 0.4904, 0.8332], ["O", 0.5089, 0.5569, 0.867], ["Si", 0.9264, 0.632, 0.6385], ["Zr", 0.5248, 0.386, 0.6346], ["O", 0.3081, 0.7081, 0.8972], ["O", 0.5811, 0.5593, 0.6417], ["O", 0.1795, 0.8902, 0.8655], ["Si", 0.5649, 0.2977, 0.8453], ["O", 0.4454, 0.5019, 0.5926], ["O", 0.2171, 0.7893, 0.5788], ["Zr", 0.2841, 0.2479, 0.8305], ["O", 0.7102, 0.0838, 0.6541], ["O", 0.8275, 0.1844, 0.822], ["Zr", 0.742, 0.0735, 0.8512], ["O", 0.3942, 0.3047, 0.6521], ["O", 0.7437, 0.9235, 0.5682], ["O", 0.3258, 0.0571, 0.7097], ["N", 0.15, 0.6635, 0.8453], ["O", 0.2328, 0.1839, 0.8833], ["Si", 0.7306, 0.1592, 0.5062], ["N", 0.2085, 0.7324, 0.675], ["O", 0.1434, 0.9532, 0.7479], ["N", 0.6294, 0.2777, 0.6091], ["N", 0.8784, 0.1291, 0.5947], ["O", 0.3713, 0.3936, 0.4809], ["Si", 0.4282, 0.9701, 0.7068], ["N", 0.4435, 0.2587, 0.556], ["N", 0.8412, 0.7561, 0.7888], ["O", 0.5248, 0.9782, 0.8253], ["O", 0.2263, 0.2999, 0.7216], ["O", 0.0214, 0.965, 0.9141], ["O", 0.0828, 0.4747, 0.8734], ["Zr", 0.725, 0.5175, 0.6903], ["Zr", 0.4774, 0.7094, 0.9001], ["Zr", 0.864, 0.9006, 0.9194], ["O", 0.6562, 0.1497, 0.4653], ["O", 0.3111, 0.9163, 0.8066], ["N", 0.403, 0.7186, 0.6259], ["O", 0.3255, 0.5419, 0.8191], ["Si", 0.6514, 0.9782, 0.6727], ["O", 0.9175, 0.2594, 0.7585], ["Si", 0.136, 0.8994, 0.9094], ["O", 0.0157, 0.3517, 0.6993], ["Zr", 0.5455, 0.1247, 0.7825], ["O", 0.9079, 0.5999, 0.5919], ["N", 0.9315, 0.0003, 0.7613], ["Zr", 0.1275, 0.5304, 0.814], ["O", 0.3887, 0.0445, 0.8833], ["N", 0.0112, 0.5363, 0.66], ["O", 0.2238, 0.1704, 0.4973], ["O", 0.9014, 0.1845, 0.6782], ["O", 0.9251, 0.4463, 0.5394], ["O", 0.1234, 0.5994, 0.9665], ["O", 0.7402, 0.4936, 0.8165], ["Zr", 0.8017, 0.3463, 0.7963], ["O", 0.0019, 0.7113, 0.7303], ["N", 0.6283, 0.631, 0.9984], ["O", 0.5199, 0.5218, 0.7926], ["O", 0.6204, 0.2351, 0.9473], ["O", 0.9936, 0.7453, 0.6419], ["O", 0.9459, 0.374, 0.828], ["Zr", 0.3719, 0.0697, 0.5483], ["O", 0.6032, 0.3874, 0.6863], ["O", 0.7371, 0.3918, 0.7439], ["O", 0.8973, 0.4227, 0.4615], ["O", 0.0783, 0.1432, 0.9639], ["Zr", 0.9856, 0.1392, 0.9061], ["Si", 0.9961, 0.7513, 0.4963], ["Zr", 0.3914, 0.4084, 0.5427], ["N", 0.904, 0.8419, 0.4782], ["O", 0.7621, 0.9116, 0.8314], ["Si", 0.8692, 0.5679, 0.5486], ["O", 0.1167, 0.7823, 0.9309], ["O", 0.5197, 0.2239, 0.7375], ["N", 0.1254, 0.1952, 0.5681], ["N", 0.2058, 0.5315, 0.7458], ["O", 0.451, 0.0318, 0.5028], ["Si", 0.6206, 0.6164, 0.5309], ["O", 0.4513, 0.7867, 0.8491], ["O", 0.0747, 0.6734, 0.466], ["O", 0.8705, 0.7853, 0.8775]]}, "structure_after_r2scan": {"lattice_angstrom": [[12.219, 0.0, 0.0], [0.0, 12.219, 0.0], [0.0, 0.0, 33.845]], "sites_fractional": [["In", 0.9337, 0.9949, 0.4629], ["In", 0.2623, 0.2656, 0.455], ["In", 0.0004, 0.5251, 0.4351], ["In", 0.2088, 0.7451, 0.4391], ["In", 0.5245, 0.0372, 0.4491], ["In", 0.758, 0.2799, 0.4375], ["In", 0.4825, 0.4859, 0.4568], ["In", 0.7517, 0.7631, 0.4608], ["As", 0.1369, 0.3821, 0.4064], ["As", 0.376, 0.1368, 0.4063], ["As", 0.1085, 0.9058, 0.408], ["As", 0.3739, 0.6304, 0.4116], ["As", 0.6131, 0.3967, 0.4033], ["As", 0.8793, 0.1286, 0.404], ["As", 0.6286, 0.8803, 0.4109], ["As", 0.8575, 0.6475, 0.402], ["In", 0.009, 0.2541, 0.3613], ["In", 0.2535, 0.0038, 0.3618], ["In", 0.0042, 0.7607, 0.3612], ["In", 0.2574, 0.5047, 0.3604], ["In", 0.5009, 0.2526, 0.3602], ["In", 0.7511, 0.0003, 0.3616], ["In", 0.5051, 0.756, 0.3634], ["In", 0.7538, 0.5073, 0.359], ["As", 0.125, 0.125, 0.3159], ["As", 0.375, 0.375, 0.3159], ["As", 0.125, 0.625, 0.3159], ["As", 0.375, 0.875, 0.3159], ["As", 0.625, 0.125, 0.3159], ["As", 0.875, 0.375, 0.3159], ["As", 0.625, 0.625, 0.3159], ["As", 0.875, 0.875, 0.3159], ["In", 0.0, 0.0, 0.2708], ["In", 0.25, 0.25, 0.2708], ["In", 0.0, 0.5, 0.2708], ["In", 0.25, 0.75, 0.2708], ["In", 0.5, 0.0, 0.2708], ["In", 0.75, 0.25, 0.2708], ["In", 0.5, 0.5, 0.2708], ["In", 0.75, 0.75, 0.2708], ["As", 0.125, 0.375, 0.2256], ["As", 0.375, 0.125, 0.2256], ["As", 0.125, 0.875, 0.2256], ["As", 0.375, 0.625, 0.2256], ["As", 0.625, 0.375, 0.2256], ["As", 0.875, 0.125, 0.2256], ["As", 0.625, 0.875, 0.2256], ["As", 0.875, 0.625, 0.2256], ["In", 0.0, 0.25, 0.1805], ["In", 0.25, 0.0, 0.1805], ["In", 0.0, 0.75, 0.1805], ["In", 0.25, 0.5, 0.1805], ["In", 0.5, 0.25, 0.1805], ["In", 0.75, 0.0, 0.1805], ["In", 0.5, 0.75, 0.1805], ["In", 0.75, 0.5, 0.1805], ["As", 0.125, 0.125, 0.1354], ["As", 0.375, 0.375, 0.1354], ["As", 0.125, 0.625, 0.1354], ["As", 0.375, 0.875, 0.1354], ["As", 0.625, 0.125, 0.1354], ["As", 0.875, 0.375, 0.1354], ["As", 0.625, 0.625, 0.1354], ["As", 0.875, 0.875, 0.1354], ["In", 0.0027, 0.9949, 0.0884], ["In", 0.255, 0.2483, 0.0909], ["In", 0.996, 0.5022, 0.0916], ["In", 0.2475, 0.7573, 0.0898], ["In", 0.4971, 0.0033, 0.0905], ["In", 0.7434, 0.2524, 0.0903], ["In", 0.5031, 0.4945, 0.0871], ["In", 0.7622, 0.7353, 0.0901], ["As", 0.1144, 0.3657, 0.0486], ["As", 0.3714, 0.1238, 0.0434], ["As", 0.1311, 0.878, 0.0385], ["As", 0.3687, 0.6308, 0.0469], ["As", 0.6028, 0.3424, 0.0436], ["As", 0.8592, 0.109, 0.0433], ["As", 0.6247, 0.864, 0.0531], ["As", 0.8928, 0.6206, 0.04], ["In", 0.0065, 0.223, 0.0076], ["In", 0.2157, 0.0442, 0.9932], ["In", 0.0407, 0.7306, 0.9895], ["In", 0.2287, 0.506, 0.0088], ["In", 0.4928, 0.1659, 0.9806], ["In", 0.7788, 0.9299, 0.0068], ["In", 0.5144, 0.7406, 0.0037], ["In", 0.7348, 0.4877, 0.0148], ["N", 0.6754, 0.4441, 0.9458], ["O", 0.0567, 0.1169, 0.7283], ["Si", 0.9709, 0.2153, 0.7142], ["O", 0.3454, 0.4049, 0.9855], ["Si", 0.2948, 0.0756, 0.9117], ["Zr", 0.7794, 0.8989, 0.7644], ["O", 0.3354, 0.1295, 0.9524], ["N", 0.5741, 0.1344, 0.8509], ["Si", 0.9141, 0.3386, 0.5001], ["O", 0.9658, 0.2825, 0.904], ["Zr", 0.1086, 0.8404, 0.6438], ["N", 0.0446, 0.9306, 0.5904], ["O", 0.5471, 0.0063, 0.9739], ["Zr", 0.8845, 0.9811, 0.5599], ["O", 0.2228, 0.9704, 0.9307], ["O", 0.6913, 0.0303, 0.783], ["O", 0.9885, 0.5518, 0.7882], ["Zr", 0.5656, 0.3567, 0.746], ["Si", 0.5818, 0.9145, 0.9428], ["Si", 0.607, 0.5617, 0.9545], ["Zr", 0.2924, 0.1835, 0.6817], ["Zr", 0.7105, 0.507, 0.8782], ["N", 0.5213, 0.0438, 0.5867], ["O", 0.4682, 0.5537, 0.9464], ["O", 0.5952, 0.9601, 0.8961], ["Si", 0.3444, 0.7128, 0.6747], ["Si", 0.3315, 0.8069, 0.6013], ["O", 0.4637, 0.9575, 0.7533], ["Si", 0.8013, 0.7559, 0.8374], ["O", 0.9214, 0.6423, 0.5181], ["O", 0.3866, 0.3896, 0.7482], ["O", 0.2316, 0.9643, 0.5441], ["O", 0.2889, 0.4714, 0.9144], ["N", 0.5013, 0.8018, 0.9443], ["O", 0.8059, 0.0405, 0.5066], ["Zr", 0.5894, 0.8947, 0.5848], ["O", 0.3581, 0.7068, 0.7818], ["Si", 0.6115, 0.3309, 0.9273], ["Zr", 0.6841, 0.6005, 0.7809], ["O", 0.5297, 0.5058, 0.5165], ["O", 0.6486, 0.1584, 0.5411], ["Si", 0.2519, 0.3763, 0.7512], ["Si", 0.9175, 0.6389, 0.7626], ["Si", 0.0987, 0.1564, 0.5187], ["O", 0.3902, 0.61, 0.7003], ["N", 0.4349, 0.3258, 0.8397], ["Si", 0.5594, 0.1761, 0.5762], ["O", 0.2096, 0.3437, 0.7969], ["O", 0.6247, 0.2745, 0.8005], ["Zr", 0.265, 0.0098, 0.7724], ["Zr", 0.4758, 0.8215, 0.7923], ["O", 0.4186, 0.861, 0.5706], ["Zr", 0.7796, 0.196, 0.6354], ["Si", 0.0321, 0.9794, 0.7277], ["N", 0.8319, 0.0396, 0.9011], ["O", 0.6333, 0.8662, 0.6393], ["Si", 0.1399, 0.8784, 0.5581], ["O", 0.7111, 0.906, 0.7115], ["O", 0.8272, 0.3752, 0.661], ["O", 0.0297, 0.9367, 0.6829], ["O", 0.6373, 0.6886, 0.4974], ["O", 0.1663, 0.1236, 0.7988], ["O", 0.0212, 0.0477, 0.5126], ["Zr", 0.2733, 0.7508, 0.8409], ["O", 0.3772, 0.1255, 0.7998], ["Si", 0.965, 0.3847, 0.658], ["Zr", 0.0826, 0.3456, 0.5652], ["O", 0.0171, 0.0895, 0.8517], ["O", 0.713, 0.8856, 0.9506], ["O", 0.7373, 0.545, 0.5433], ["Zr", 0.112, 0.5971, 0.7019], ["O", 0.7046, 0.6642, 0.843], ["O", 0.5646, 0.6544, 0.5726], ["Si", 0.4964, 0.5995, 0.6108], ["N", 0.6488, 0.3388, 0.8783], ["O", 0.8046, 0.6094, 0.6586], ["Zr", 0.1737, 0.5886, 0.9066], ["Si", 0.963, 0.3886, 0.8748], ["O", 0.8133, 0.5741, 0.7405], ["O", 0.2803, 0.8892, 0.6344], ["O", 0.6032, 0.5408, 0.731], ["N", 0.0373, 0.2798, 0.5068], ["O", 0.8684, 0.4755, 0.8878], ["Si", 0.5095, 0.019, 0.8662], ["O", 0.9068, 0.8421, 0.9757], ["N", 0.7999, 0.2646, 0.498], ["O", 0.6416, 0.6343, 0.9153], ["O", 0.2345, 0.4026, 0.5572], ["O", 0.474, 0.3436, 0.9294], ["N", 0.0061, 0.3097, 0.6183], ["O", 0.3977, 0.8207, 0.6989], ["O", 0.0839, 0.808, 0.5217], ["Zr", 0.0381, 0.1362, 0.6167], ["Si", 0.3903, 0.4397, 0.943], ["O", 0.1718, 0.1337, 0.6521], ["Zr", 0.3839, 0.5639, 0.7557], ["Zr", 0.9901, 0.1161, 0.7956], ["O", 0.5239, 0.9987, 0.682], ["O", 0.6125, 0.7523, 0.7741], ["Si", 0.4421, 0.4665, 0.8337], ["O", 0.5085, 0.533, 0.8676], ["Si", 0.925, 0.6132, 0.6384], ["Zr", 0.5198, 0.3635, 0.6358], ["O", 0.3093, 0.6846, 0.8975], ["O", 0.578, 0.5402, 0.6428], ["O", 0.1817, 0.8683, 0.8661], ["Si", 0.5654, 0.2744, 0.8462], ["O", 0.4438, 0.4807, 0.5935], ["O", 0.211, 0.7753, 0.5803], ["Zr", 0.2841, 0.225, 0.8303], ["O", 0.7102, 0.0676, 0.6584], ["O", 0.8269, 0.1624, 0.8219], ["Zr", 0.7414, 0.0506, 0.8506], ["O", 0.3884, 0.2825, 0.6528], ["O", 0.7433, 0.9, 0.5656], ["O", 0.323, 0.0333, 0.7098], ["N", 0.15, 0.6408, 0.8462], ["O", 0.2325, 0.1603, 0.8828], ["Si", 0.7281, 0.149, 0.5046], ["N", 0.2045, 0.711, 0.675], ["O", 0.1393, 0.9312, 0.7496], ["N", 0.6253, 0.2559, 0.6108], ["N", 0.871, 0.1089, 0.5953], ["O", 0.3701, 0.3773, 0.4826], ["Si", 0.4261, 0.9471, 0.7064], ["N", 0.4364, 0.2312, 0.5587], ["N", 0.8419, 0.731, 0.7895], ["O", 0.5197, 0.956, 0.8248], ["O", 0.2245, 0.2749, 0.7229], ["O", 0.0211, 0.9443, 0.9144], ["O", 0.0838, 0.4517, 0.8738], ["Zr", 0.7215, 0.4989, 0.6896], ["Zr", 0.4783, 0.6876, 0.8993], ["Zr", 0.863, 0.8787, 0.9192], ["O", 0.6538, 0.1415, 0.4635], ["O", 0.3098, 0.8922, 0.8057], ["N", 0.4001, 0.6987, 0.6263], ["O", 0.3258, 0.5183, 0.8196], ["Si", 0.6504, 0.9581, 0.6731], ["O", 0.9181, 0.2381, 0.7582], ["Si", 0.1361, 0.8795, 0.9096], ["O", 0.0169, 0.3323, 0.6995], ["Zr", 0.5448, 0.1021, 0.7826], ["O", 0.9088, 0.5811, 0.5917], ["N", 0.9274, 0.9792, 0.7622], ["Zr", 0.1282, 0.5083, 0.8143], ["O", 0.3914, 0.022, 0.8857], ["N", 0.0085, 0.5175, 0.6605], ["O", 0.2171, 0.1512, 0.4956], ["O", 0.9064, 0.1645, 0.6773], ["O", 0.9244, 0.4321, 0.538], ["O", 0.1244, 0.582, 0.9675], ["O", 0.7401, 0.4703, 0.8173], ["Zr", 0.8016, 0.3229, 0.7963], ["O", 0.0009, 0.6879, 0.7301], ["N", 0.6302, 0.6156, 0.9984], ["O", 0.5197, 0.4973, 0.7933], ["O", 0.628, 0.2169, 0.9502], ["O", 0.9902, 0.7276, 0.6414], ["O", 0.9452, 0.3509, 0.8287], ["Zr", 0.3782, 0.0428, 0.5486], ["O", 0.601, 0.3667, 0.6867], ["O", 0.7352, 0.3689, 0.7445], ["O", 0.8976, 0.4131, 0.4603], ["O", 0.0765, 0.1274, 0.9647], ["Zr", 0.9827, 0.1178, 0.9059], ["Si", 0.9928, 0.7402, 0.4969], ["Zr", 0.3894, 0.384, 0.5444], ["N", 0.9003, 0.8313, 0.4796], ["O", 0.7627, 0.8867, 0.8319], ["Si", 0.8688, 0.5528, 0.5482], ["O", 0.1175, 0.7628, 0.9314], ["O", 0.52, 0.2008, 0.7377], ["N", 0.1196, 0.1813, 0.5678], ["N", 0.2066, 0.5087, 0.7466], ["O", 0.4507, 0.0068, 0.5013], ["Si", 0.6186, 0.5997, 0.5318], ["O", 0.452, 0.7649, 0.8488], ["O", 0.0733, 0.6648, 0.4667], ["O", 0.8724, 0.7607, 0.878]]}, "definitions": "The barrier for holes is the channel's valence edge less the insulator's, and that for electrons is the insulator's conduction edge less the channel's. By our own rule, the glass's valence edge passes over one filled level for every 20 anions, which in oxides usually puts it 0.2 to 0.7 eV under the highest, and with nitrogen can put it further. Its conduction edge passes over up to as many empty levels that are spread over fewer than ten atoms.", "run_times": ["r²SCAN and HSE06 on the channel's crystal in our DFT code (8 atoms): 52 s on 16 vCPUs (AMD EPYC).", "melt, quench and vibrations of the glass with PET-MAD, 6 runs (107 atoms): 1,983 to 2,077 s each on 4 vCPUs (AMD EPYC).", "r²SCAN relaxation of the glass in our DFT code, 6 runs (107 atoms): 164 to 730 s each on 16 vCPUs (AMD EPYC, Intel Xeon).", "levels of the glass in our DFT code, once with HSE06 and twice with dielectric-dependent PBE0, 6 runs (107 atoms): 337 to 569 s each on 16 vCPUs (Intel Xeon).", "melt and quench of the insulator on the channel with PET-MAD, 10 runs (268 atoms): 1,039 to 1,784 s each on 16 vCPUs (AMD EPYC).", "r²SCAN relaxation of the stack in our DFT code, 10 runs (268 atoms): 367 to 1,084 s each on 16 vCPUs (AMD EPYC, Intel Xeon)."]}